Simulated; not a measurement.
{"formula": "TmAu", "space_group": "Pm-3m", "property": "optical response and colour of a metal", "method": {"name": "r²SCAN", "program": "our DFT code", "known_error": "In our tests on 21 metals, its reflectance near 633 nm missed the measured one by 4 percentage points in the median, but by 19 to 28 in copper, TiN and AuAl₂, and in an earlier test by 38 in VN."}, "notes": ["The spectrum is that of independent particles, without local fields or spin–orbit coupling. The free electrons' damping isn't calculated, but taken as 0.1 eV. The transitions between bands are smeared by 0.1 eV, and their lifetimes, which would smooth peaks and dips, are left out.", "A reflectance is a flat surface's at normal incidence, and the colour is that of its mirror reflection in daylight. They and ε are means over polarisations. The film is free-standing and has that mean ε, and the sunlight is AM1.5G. The sphere is far smaller than the wavelength, and a value for a range is a mean over photon energy.", "r²SCAN puts the filled d bands of Au too high, so any transitions from them begin too low, in a true metal by some tenths of an eV. The 4f electrons of Tm are held in the core, so every transition from or to them is missing.", "The lowest plasmon is taken as the first energy at which ε₁ rises through zero with an ε₂ under 2, or under 5 if that zero is sharp. The strongest peak of energy loss can lie far higher. Over 8 eV ε₁ often grazes zero, so the plasmon can be many eV wide, and another zero could have counted. Its energy hasn't been tested against measurement.", "The remaining notes are on the crystal's structure and ground state.", "A real form can lie above another if it is made at high pressure or temperature. DFT can also misrank two forms, as r²SCAN puts rutile above anatase, and hcp Co above bcc.", "Tm is calculated as trivalent, with its 4f electrons held in the core, so their moment and levels are left out. Its PAW file is pslibrary's, regenerated with an added f projector that was set by agreement with VASP.", "The ground state's values with spin–orbit coupling are our DFT code's without it, plus the changes that VASP finds in r²SCAN, since our DFT code can't add it with our PAW files that hold 4f electrons in the core."], "structure": {"cell": {"a": 3.521}, "sites": [["Tm", "1a", 0, 0, 0], ["Au", "1b", 0.5, 0.5, 0.5]], "relaxed_in": "r²SCAN", "starting_structure": "a measured one from the Crystallography Open Database"}, "values": {"unscreened_plasma_energy_of_free_electrons_eV": 5.94, "lowest_plasmon_eV": 11.79, "interband_onset_eV": null, "reflectance_percent": {"450 nm": 33, "550 nm": 42, "633 nm": 65, "650 nm": 68}, "permittivity_at_633_nm": {"ε1": -6.1, "ε2": 5.1}, "interband_ε2": {"0.5 eV": 40, "0.75 eV": 43, "1 eV": 40, "1.25 eV": 16, "1.5 eV": 7.5, "2 eV": 4.6, "3 eV": 6.8, "5 eV": 6.2}, "plasmonic_quality_−ε1/ε2_at_633_nm": 1.2, "colour_CIELAB": {"L*": 73, "a*": 13, "b*": 15, "C*": 20}, "sunlight_absorbed_by_an_opaque_piece_percent": 34, "daylight_through_a_10_nm_film_percent": 56, "absorption_of_a_small_sphere_in_water_um2_per_um3": {"400 to 700 nm": 33, "700 to 1350 nm": 3.8}, "mean_interband_ε2_from_800_to_2500_nm": 30}, "ground_state": {"method": "r²SCAN", "program": "our DFT code", "energy_above_hull_meV_per_atom": 28, "magnetic_order_without_4f_moments": "none"}, "notes_on_the_results": {"notes": ["The mean ε₁ first rises through zero at 2.49 eV, but with an ε₂ of 6.1 that is too damped to count as a plasmon. The lowest zero that is sharp, or has little loss, is the plasmon at 11.79 eV.", "Up to 8 eV, the mean ε₂ of the transitions between bands has local peaks of 43 at 0.7 eV, 7.9 at 3.7 eV and 7.5 at 6.6 eV. It is already over 1 at 0.3 eV, the lowest energy that is looked at, so no onset is given. A clear window, in which it stays under 1 just above the plasmon, is looked for only where the plasmon lies under 5 eV.", "Between 0.5 and 5 eV, a small sphere of it in water absorbs with its most prominent peak at 2.13 eV, where its cross-section for each volume is 43 μm² per μm³ and ε is −3.4 + 5.3i. By 5 eV that cross-section has risen further, to 52. The sphere's plasmon needs ε₁ near −3.5 and a small ε₂.", "The remaining notes are on the crystal's structure and ground state.", "The crystal lies 28 meV per atom above another structure of this formula, one from the Materials Project in space group Cmcm."]}, "run_times": {"this_property": ["Our DFT code, r²SCAN single point with independent-particle optics (2 atoms, 1,372 k-points, 35 bands, k·p interpolation between the k-points): 18 s on 4 vCPUs (AMD EPYC)."]}}